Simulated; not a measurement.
{"material": "KTa₀.₅Nb₀.₅O₃/SrZrO₃ on PrScO₃(001)", "family": "junctions of perovskite oxides", "design": {"substrate": "PrScO3", "face": "001", "first": "KTa0.5Nb0.5O3", "second": "SrZrO3"}, "junction": "KTa₀.₅Nb₀.₅O₃/SrZrO₃ on PrScO₃(001)", "structure": "perovskite", "substrate": "PrScO₃", "face": "(001)", "method": {"program": "dft", "version": "0.2.0 for most permittivities and relaxations of superlattices", "settings": "PAW at 520 eV. Each layer is relaxed in r²SCAN as a strained bulk crystal. Its band edges are those of a dielectric-dependent hybrid, which is PBE0 with its share of exact exchange set once to the inverse of the layer's electronic permittivity in r²SCAN. r²SCAN adds the shifts from a finer k-mesh and from spin–orbit coupling. The potentials at the atoms of an r²SCAN superlattice line up the two layers, whose middles are held while the interfaces relax, and the barriers are the mean of its two interfaces'."}, "check_against_measurements": {"summary": "The barrier for holes was compared with five measured junctions (Schafranek et al., 2011; Treske et al., 2015; Baniecki et al., 2017; Kim et al., 2019; Hoffmann et al., 2026), which are too few for a verdict. Two of the five are photoemission values that their authors think 0.3 and 0.4 eV too small, and two more junctions were left out since laboratories disagree. Its mean error was 0.58 eV in a value, more than the measured values' mean size of 0.34 eV, and 0.43 eV in a change between two junctions, which beats predicting no change (0.73 eV) only through one of the five. Two barriers calculated as 1.1 eV were measured as 0.16 and 0.30 eV, and one calculated as −0.54 eV as 0.15 eV. HSE06, which hadn't been chosen beforehand, did better on the same five, with 0.37 eV in a value and 0.16 eV in a change. The barrier for electrons did worse than predicting no change, with a mean error of 1.2 eV on six junctions, whose values were derived from valence offsets and gaps, or from tunnelling fits that their authors call underestimates (Kim et al., 2017 and 2019; Cho et al., 2021). Alloys and the gaps are unchecked.", "properties": {"barrier for holes": {"bar": "missed, with too few cases, an error in a change of 0.43 eV, against a bar of 0.35 and 0.73 for predicting no change, and an error in a value of 0.58 eV, against a bar of 0.17", "least_change_taken_as_resolved": "0.75 eV"}}, "failed": {"barrier for electrons": "an error in a change of 0.83 eV, against a bar of 0.13 and 0.27 for predicting no change"}}, "warnings": "An alloy is one small ordered cell, the interfaces are undoped, and the atoms don't vibrate. Whether a layer could be grown, or would relax its strain, separate or take another structure, is untested. Each bulk layer keeps a centre of inversion, so a ferroelectric is calculated unpolarised. The superlattice's free planes can polarise. In five junctions with a titanate, barring their moves in the plane changed the r²SCAN line-up by up to 0.05 eV. Relaxed in the DFT code's r²SCAN, eleven alloys' lattice constants lay from 0.1% below to 0.8% above the interpolated ones, so an alloy's strains can be out by that much. Two B cations in equal amounts are in rock-salt order, whose gap may be far from a random alloy's. The layers share an AO plane at one interface and a BO₂ plane at the other, and the barriers are the mean of the two. Those planes leave no charge even where the cations' valences differ, so any electron gas is left out.", "definitions": "The barrier for electrons is the second layer's conduction edge less the first's, and that for holes is the first's valence edge less the second's. Of the four methods, the last is the result, and the only one that the check against measurements speaks of. The substrate only sets the lattice in the plane. Strain is positive under tension, against a lattice that in an alloy is interpolated linearly between calculated ones.", "barriers_from_the_first_layer_into_the_second_eV": {"r²SCAN": {"electrons": 1.915, "holes": 0.174}, "HSE06": {"electrons": 1.985, "holes": 0.214}, "dielectric-dependent hybrid": {"electrons": 2.11, "holes": 0.502}, "that hybrid with spin–orbit coupling": {"electrons": 2.179, "holes": 0.489}}, "calculated_alignment": "straddling (type I)", "layers": [{"material": "KTa₀.₅Nb₀.₅O₃", "is_an_ordered_model_of_an_alloy": true, "strains_along_the_cell_vectors_in_the_plane_percent": [1.08, 1.08], "principal_strains_in_the_plane_percent": [1.08, 1.08], "strain_along_the_growth_percent": -0.39, "mean_bonds_A": {"Ta–O": 2.006, "Nb–O": 2.01}, "mean_B_O_B_angles_degrees": {"in the plane": 180.0, "across the plane": 180.0}, "electronic_permittivity_r2scan": 5.35, "share_of_exact_exchange": 0.187, "orbitals_of_the_edges_r2scan": {"valence": {"O 2p": 1.0}, "conduction": {"O 2p": 0.005, "Ta 5d": 0.419, "Nb 4d": 0.576}}, "gap_eV": {"r²SCAN": 2.167, "HSE06": 3.076, "dielectric-dependent hybrid": 3.283, "that hybrid with spin–orbit coupling": 3.208}, "structure_before_relaxing_A": {"symbols": ["O", "O", "O", "O", "O", "O", "O", "O", "O", "O", "O", "O", "Ta", "Nb", "Nb", "Ta", "K", "K", "K", "K"], "cell": [[5.708, 0.0, 0.0], [0.0, 5.708, 0.0], [0.0, 0.0, 7.934683]], "positions": [[1.2843, 1.5697, -0.198369], [4.1383, 1.2843, 0.198369], [1.5697, 4.4237, -0.198369], [4.4237, 4.1383, 0.198369], [0.285398, 0.0, 1.983671], [2.568602, 2.854, 1.983671], [1.2843, 1.5697, 4.16571], [4.1383, 1.2843, 3.768973], [1.5697, 4.4237, 4.16571], [4.4237, 4.1383, 3.768973], [-0.285398, 0.0, 5.951013], [3.139398, 2.854, 5.951013], [0.0, 0.0, 0.0], [2.854, 2.854, 0.0], [0.0, 0.0, 3.967342], [2.854, 2.854, 3.967342], [2.854, 0.0, 1.983671], [0.0, 2.854, 1.983671], [2.854, 0.0, 5.951013], [0.0, 2.854, 5.951013]]}, "structure_after_relaxing_A": {"symbols": ["O", "O", "O", "O", "O", "O", "O", "O", "O", "O", "O", "O", "Ta", "Nb", "Nb", "Ta", "K", "K", "K", "K"], "cell": [[5.708, 0.0, 0.0], [0.0, 5.708, 0.0], [-0.000453, 0.0, 7.954795]], "positions": [[1.424413, 1.4245, 7.954647], [4.283797, 1.424814, 0.000147], [1.423749, 4.283186, 7.954648], [4.283134, 4.2835, 0.000148], [4.8e-05, -7.1e-05, 1.989385], [2.853725, 2.853929, 1.988013], [1.429571, 1.429186, 3.977544], [4.278639, 1.4295, 3.977249], [1.428907, 4.2785, 3.977545], [4.277976, 4.278814, 3.977251], [5.707499, 7.1e-05, 5.96541], [2.853821, 2.854071, 5.966782], [-0.0, 0.0, -0.0], [2.854, 2.854, -0.0], [-0.000227, 0.0, 3.977397], [2.853773, 2.854, 3.977397], [2.853715, -4.1e-05, 1.988554], [5.9e-05, 2.853959, 1.988843], [2.853832, 4.1e-05, 5.966241], [-0.000512, 2.854041, 5.965952]]}}, {"material": "SrZrO₃", "is_an_ordered_model_of_an_alloy": false, "strains_along_the_cell_vectors_in_the_plane_percent": [-1.79, -1.79], "principal_strains_in_the_plane_percent": [-1.79, -1.79], "strain_along_the_growth_percent": 1.28, "mean_bonds_A": {"Zr–O": 2.088}, "mean_B_O_B_angles_degrees": {"in the plane": 153.5, "across the plane": 158.8}, "electronic_permittivity_r2scan": 4.25, "share_of_exact_exchange": 0.235, "orbitals_of_the_edges_r2scan": {"valence": {"O 2p": 0.977, "Zr 4p": 0.005, "Sr 5s": 0.009}, "conduction": {"O 2p": 0.026, "Zr 4d": 0.973}}, "gap_eV": {"r²SCAN": 4.257, "HSE06": 5.275, "dielectric-dependent hybrid": 5.896, "that hybrid with spin–orbit coupling": 5.876}, "structure_before_relaxing_A": {"symbols": ["O", "O", "O", "O", "O", "O", "O", "O", "O", "O", "O", "O", "Zr", "Zr", "Zr", "Zr", "Sr", "Sr", "Sr", "Sr"], "cell": [[5.708, 0.0, 0.0], [0.0, 5.708, 0.0], [0.0, 0.0, 8.309537]], "positions": [[1.2843, 1.5697, -0.207723], [4.1383, 1.2843, 0.207723], [1.5697, 4.4237, -0.207723], [4.4237, 4.1383, 0.207723], [0.285421, 0.0, 2.077384], [2.568579, 2.854, 2.077384], [1.2843, 1.5697, 4.362492], [4.1383, 1.2843, 3.947045], [1.5697, 4.4237, 4.362492], [4.4237, 4.1383, 3.947045], [-0.285421, 0.0, 6.232152], [3.139421, 2.854, 6.232152], [0.0, 0.0, 0.0], [2.854, 2.854, 0.0], [0.0, 0.0, 4.154768], [2.854, 2.854, 4.154768], [2.854, 0.0, 2.077384], [0.0, 2.854, 2.077384], [2.854, 0.0, 6.232152], [0.0, 2.854, 6.232152]]}, "structure_after_relaxing_A": {"symbols": ["O", "O", "O", "O", "O", "O", "O", "O", "O", "O", "O", "O", "Zr", "Zr", "Zr", "Zr", "Sr", "Sr", "Sr", "Sr"], "cell": [[5.708, 0.0, 0.0], [0.0, 5.708, 0.0], [0.0, 0.0, 8.3252]], "positions": [[1.163362, 1.690881, 8.031573], [4.017362, 1.163119, 0.293627], [1.690638, 4.544881, 8.031573], [4.544638, 4.017119, 0.293627], [0.378951, 0.093075, 2.0813], [2.475049, 2.947075, 2.0813], [1.163362, 1.690881, 4.456226], [4.017362, 1.163119, 3.868973], [1.690638, 4.544881, 4.456226], [4.544638, 4.017119, 3.868973], [5.329049, -0.093075, 6.2439], [3.232951, 2.760925, 6.2439], [0.0, 0.0, -0.0], [2.854, 2.854, -0.0], [0.0, 0.0, 4.1626], [2.854, 2.854, 4.1626], [2.879237, -0.167969, 2.0813], [-0.025237, 2.686031, 2.0813], [2.828763, 0.167969, 6.2439], [0.025237, 3.021969, 6.2439]]}}], "superlattice": {"thicknesses_A": {"KTa₀.₅Nb₀.₅O₃": 21.9, "SrZrO₃": 27.1}, "atoms_held": [1, 3, 6, 8, 11, 14, 17, 20, 23, 26, 29, 31, 34, 36, 39, 42, 45, 48, 51, 53, 56, 59, 63, 66, 70, 73, 76, 79, 82, 85, 89, 92, 95, 98, 102, 105, 108, 111, 115, 118], "structure_before_relaxing_A": {"symbols": ["O", "O", "O", "O", "O", "O", "O", "O", "O", "O", "O", "O", "O", "O", "O", "O", "O", "O", "O", "O", "O", "O", "O", "O", "O", "O", "O", "O", "O", "O", "O", "O", "O", "Ta", "Ta", "Ta", "Nb", "Nb", "Nb", "Nb", "Nb", "Ta", "Ta", "Ta", "K", "K", "K", "K", "K", "K", "K", "K", "K", "K", "K", "O", "O", "O", "O", "O", "O", "O", "O", "O", "O", "O", "O", "O", "O", "O", "O", "O", "O", "O", "O", "O", "O", "O", "O", "O", "O", "O", "O", "O", "O", "O", "O", "O", "O", "O", "O", "O", "O", "O", "Zr", "Zr", "Zr", "Zr", "Zr", "Zr", "Zr", "Zr", "Zr", "Zr", "Zr", "Zr", "Zr", "Sr", "Sr", "Sr", "Sr", "Sr", "Sr", "Sr", "Sr", "Sr", "Sr", "Sr", "Sr", "Sr"], "cell": [[5.708, 0.0, 0.0], [0.0, 5.708, 0.0], [-0.001246, 0.0, 48.932586]], "positions": [[1.42362, 1.4245, 48.932438], [1.424413, 1.4245, 7.954647], [1.42396, 1.4245, 15.909442], [4.283344, 1.424814, 7.954942], [4.282891, 1.424814, 15.909737], [1.422956, 4.283186, 48.932439], [1.423749, 4.283186, 7.954648], [1.423296, 4.283186, 15.909443], [4.282681, 4.2835, 7.954943], [4.282228, 4.2835, 15.909738], [4.8e-05, 5.707929, 1.989385], [5.707595, 5.707929, 9.94418], [5.707142, 5.707929, 17.898975], [2.853725, 2.853929, 1.988013], [2.853272, 2.853929, 9.942808], [2.852819, 2.853929, 17.897603], [1.429571, 1.429186, 3.977544], [1.429118, 1.429186, 11.932339], [1.428665, 1.429186, 19.887134], [4.278639, 1.4295, 3.977249], [4.278186, 1.4295, 11.932044], [4.277733, 1.4295, 19.886839], [1.428907, 4.2785, 3.977545], [1.428454, 4.2785, 11.93234], [1.428001, 4.2785, 19.887135], [4.277976, 4.278814, 3.977251], [4.277523, 4.278814, 11.932046], [4.27707, 4.278814, 19.886841], [5.707499, 7.1e-05, 5.96541], [5.707046, 7.1e-05, 13.920205], [2.853821, 2.854071, 5.966782], [2.853368, 2.854071, 13.921577], [2.852915, 2.854071, 21.876372], [0.0, 0.0, 0.0], [5.707547, 0.0, 7.954795], [5.707094, 0.0, 15.90959], [2.853547, 2.854, 7.954795], [2.853094, 2.854, 15.90959], [5.707773, 0.0, 3.977397], [5.70732, 0.0, 11.932192], [5.706867, 0.0, 19.886987], [2.853773, 2.854, 3.977397], [2.85332, 2.854, 11.932192], [2.852867, 2.854, 19.886987], [2.853715, 5.707959, 1.988554], [2.853262, 5.707959, 9.943349], [2.852809, 5.707959, 17.898144], [5.9e-05, 2.853959, 1.988843], [5.707606, 2.853959, 9.943638], [5.707153, 2.853959, 17.898433], [2.853832, 4.1e-05, 5.966241], [2.853379, 4.1e-05, 13.921036], [5.707488, 2.854041, 5.965952], [5.707035, 2.854041, 13.920747], [5.706582, 2.854041, 21.875542], [1.162116, 1.690881, 23.663359], [1.162116, 1.690881, 31.988559], [1.162116, 1.690881, 40.313759], [4.016116, 1.163119, 24.250613], [4.016116, 1.163119, 32.575813], [4.016116, 1.163119, 40.901013], [4.017362, 1.163119, 0.293627], [1.689392, 4.544881, 23.663359], [1.689392, 4.544881, 31.988559], [1.689392, 4.544881, 40.313759], [4.543392, 4.017119, 24.250613], [4.543392, 4.017119, 32.575813], [4.543392, 4.017119, 40.901013], [4.544638, 4.017119, 0.293627], [0.377705, 0.093075, 26.038286], [0.377705, 0.093075, 34.363486], [0.377705, 0.093075, 42.688686], [2.473803, 2.947075, 26.038286], [2.473803, 2.947075, 34.363486], [2.473803, 2.947075, 42.688686], [1.162116, 1.690881, 28.413212], [1.162116, 1.690881, 36.738412], [1.162116, 1.690881, 45.063612], [4.016116, 1.163119, 27.825959], [4.016116, 1.163119, 36.151159], [4.016116, 1.163119, 44.476359], [1.689392, 4.544881, 28.413212], [1.689392, 4.544881, 36.738412], [1.689392, 4.544881, 45.063612], [4.543392, 4.017119, 27.825959], [4.543392, 4.017119, 36.151159], [4.543392, 4.017119, 44.476359], [5.327803, 5.614925, 21.875686], [5.327803, 5.614925, 30.200886], [5.327803, 5.614925, 38.526086], [5.327803, 5.614925, 46.851286], [3.231705, 2.760925, 30.200886], [3.231705, 2.760925, 38.526086], [3.231705, 2.760925, 46.851286], [5.706754, 0.0, 23.956986], [5.706754, 0.0, 32.282186], [5.706754, 0.0, 40.607386], [2.852754, 2.854, 23.956986], [2.852754, 2.854, 32.282186], [2.852754, 2.854, 40.607386], [2.854, 2.854, 0.0], [5.706754, 0.0, 28.119586], [5.706754, 0.0, 36.444786], [5.706754, 0.0, 44.769986], [2.852754, 2.854, 28.119586], [2.852754, 2.854, 36.444786], [2.852754, 2.854, 44.769986], [2.877991, 5.540031, 26.038286], [2.877991, 5.540031, 34.363486], [2.877991, 5.540031, 42.688686], [5.681517, 2.686031, 26.038286], [5.681517, 2.686031, 34.363486], [5.681517, 2.686031, 42.688686], [2.827517, 0.167969, 21.875686], [2.827517, 0.167969, 30.200886], [2.827517, 0.167969, 38.526086], [2.827517, 0.167969, 46.851286], [0.023991, 3.021969, 30.200886], [0.023991, 3.021969, 38.526086], [0.023991, 3.021969, 46.851286]]}, "structure_after_relaxing_A": {"symbols": ["O", "O", "O", "O", "O", "O", "O", "O", "O", "O", "O", "O", "O", "O", "O", "O", "O", "O", "O", "O", "O", "O", "O", "O", "O", "O", "O", "O", "O", "O", "O", "O", "O", "Ta", "Ta", "Ta", "Nb", "Nb", "Nb", "Nb", "Nb", "Ta", "Ta", "Ta", "K", "K", "K", "K", "K", "K", "K", "K", "K", "K", "K", "O", "O", "O", "O", "O", "O", "O", "O", "O", "O", "O", "O", "O", "O", "O", "O", "O", "O", "O", "O", "O", "O", "O", "O", "O", "O", "O", "O", "O", "O", "O", "O", "O", "O", "O", "O", "O", "O", "O", "Zr", "Zr", "Zr", "Zr", "Zr", "Zr", "Zr", "Zr", "Zr", "Zr", "Zr", "Zr", "Zr", "Sr", "Sr", "Sr", "Sr", "Sr", "Sr", "Sr", "Sr", "Sr", "Sr", "Sr", "Sr", "Sr"], "cell": [[5.708, 0.0, 0.0], [0.0, 5.708, 0.0], [-0.001246, 0.0, 48.932586]], "positions": [[1.424683, 1.349012, 48.662666], [1.424413, 1.4245, 7.954647], [1.393737, 1.415567, 15.902667], [4.283344, 1.424814, 7.954942], [4.253818, 1.437475, 15.915956], [1.339612, 4.284832, 48.663547], [1.423749, 4.283186, 7.954648], [1.395139, 4.294017, 15.898472], [4.282681, 4.2835, 7.954943], [4.25319, 4.272622, 15.912942], [0.073468, 5.705371, 1.953754], [5.707595, 5.707929, 9.94418], [5.697714, 5.69998, 17.89383], [2.830301, 2.851357, 2.042415], [2.853272, 2.853929, 9.942808], [2.791848, 2.858691, 17.885238], [1.44649, 1.437014, 4.00499], [1.429118, 1.429186, 11.932339], [1.436979, 1.395205, 19.942314], [4.310684, 1.413592, 3.963304], [4.278186, 1.4295, 11.932044], [4.254244, 1.437556, 19.832176], [1.449227, 4.277154, 4.004896], [1.428454, 4.2785, 11.93234], [1.42508, 4.307326, 19.950945], [4.31102, 4.298075, 3.963756], [4.277523, 4.278814, 11.932046], [4.223574, 4.308468, 19.865468], [5.708019, 0.000451, 5.963905], [5.707046, 7.1e-05, 13.920205], [2.887655, 2.854145, 5.981217], [2.853368, 2.854071, 13.921577], [2.929447, 2.797152, 21.819464], [-0.026274, 0.016206, -0.024777], [5.707547, 0.0, 7.954795], [5.830443, 0.001443, 15.906265], [2.853547, 2.854, 7.954795], [2.978181, 2.856782, 15.907101], [5.584982, 0.002707, 3.985975], [5.70732, 0.0, 11.932192], [5.814438, 0.01477, 19.89114], [2.718727, 2.856753, 3.977936], [2.85332, 2.854, 11.932192], [2.969693, 2.871396, 19.882593], [2.820968, 5.718244, 1.996945], [2.853262, 5.707959, 9.943349], [2.908493, 5.715211, 17.867252], [-0.048001, 2.866312, 1.996882], [5.707606, 2.853959, 9.943638], [5.769544, 2.859447, 17.888593], [2.823032, 0.001582, 5.981676], [2.853379, 4.1e-05, 13.921036], [5.675295, 2.855606, 5.981438], [5.707035, 2.854041, 13.920747], [5.740566, 2.88631, 21.907667], [1.174809, 1.684913, 23.913389], [1.162116, 1.690881, 31.988559], [1.158856, 1.691961, 40.321462], [4.024924, 1.156349, 24.086835], [4.016116, 1.163119, 32.575813], [4.008654, 1.155345, 40.891468], [4.375152, 1.453262, -0.048748], [1.767083, 4.607171, 23.726473], [1.689392, 4.544881, 31.988559], [1.69099, 4.54708, 40.320131], [4.525504, 4.046728, 24.244455], [4.543392, 4.017119, 32.575813], [4.55002, 4.009386, 40.890441], [4.256796, 4.380549, -0.051567], [0.325447, 0.04214, 26.049707], [0.377705, 0.093075, 34.363486], [0.345749, 0.082588, 42.68824], [2.53349, 2.961763, 26.04946], [2.473803, 2.947075, 34.363486], [2.500578, 2.940401, 42.679966], [1.165622, 1.692555, 28.396088], [1.162116, 1.690881, 36.738412], [1.094481, 1.747647, 44.982591], [4.010984, 1.151283, 27.830309], [4.016116, 1.163119, 36.151159], [3.985333, 1.126923, 44.548461], [1.699042, 4.547606, 28.411117], [1.689392, 4.544881, 36.738412], [1.74647, 4.600698, 44.986711], [4.572391, 3.993628, 27.880325], [4.543392, 4.017119, 36.151159], [4.569596, 3.986493, 44.553631], [5.534549, 5.708624, 21.807302], [5.331194, 5.623156, 30.207669], [5.327803, 5.614925, 38.526086], [5.480634, 5.678154, 46.870049], [3.231193, 2.753901, 30.207861], [3.231705, 2.760925, 38.526086], [3.095207, 2.804451, 46.829036], [5.754748, -0.026032, 23.987223], [5.706754, 0.0, 32.282186], [5.701382, 0.000192, 40.600785], [2.836606, 2.847419, 23.983781], [2.852754, 2.854, 32.282186], [2.856435, 2.854405, 40.599552], [2.842762, 2.870937, -0.030756], [5.704664, -0.000175, 28.133078], [5.706754, 0.0, 36.444786], [5.725726, -0.017286, 44.761922], [2.867204, 2.861324, 28.131146], [2.852754, 2.854, 36.444786], [2.82847, 2.834852, 44.757459], [2.884178, 5.571456, 25.995151], [2.877991, 5.540031, 34.363486], [2.870871, 5.542367, 42.694024], [5.703688, 2.702492, 26.041889], [5.681517, 2.686031, 34.363486], [5.685031, 2.689674, 42.695733], [2.937606, 0.070388, 21.887637], [2.828948, 0.169277, 30.200381], [2.827517, 0.167969, 38.526086], [2.871599, 0.0519, 46.883555], [0.027155, 3.021082, 30.197186], [0.023991, 3.021969, 38.526086], [-0.040494, 2.901693, 46.883909]]}}, "run_times": ["r²SCAN relaxation of a strained layer in the DFT code, 4 runs (20 atoms): 22 to 76 s each on 16 vCPUs (AMD EPYC, Intel Xeon).", "r²SCAN bands and permittivity of a strained layer in the DFT code, 2 runs (20 atoms): 50 to 104 s each on 16 vCPUs (AMD EPYC, Intel Xeon).", "r²SCAN, HSE06, dielectric-dependent hybrid and spin–orbit levels of a strained layer in the DFT code, 2 runs (20 atoms): 104 to 165 s each on 16 vCPUs (AMD EPYC).", "r²SCAN relaxation of the superlattice (120 atoms): 210 s on 16 vCPUs (AMD EPYC)."]}